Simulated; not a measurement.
{"formula": "KB3N2H12", "space_group": "Cmcm", "property": "band gap under pressure", "method": {"name": "r²SCAN, from cells of slightly less and more volume with the shape and atoms relaxed, at 0 K", "program": "dft", "known_error": "In our tests of r²SCAN on nine mostly stiff crystals without moments, the gap's dE/d ln V was on average 1.0 eV from the measured one and its dE/dP 7 meV per GPa, though a soft crystal's error per GPa can be many times that."}, "notes": ["The remaining notes are on the crystal's structure and ground state.", "The gap in r²SCAN is typically 20 to 30% too narrow, by our tests."], "caution": "Some of these results are doubtful; see the notes after them.", "structure": {"cell": {"a": 5.132, "b": 7.313, "c": 19.092}, "sites": [["K", "4a", 0, 0, 0], ["B", "4c", 0, 0.273, 0.25], ["B", "8f", 0, 0.2678, 0.1132], ["N", "8f", 0, 0.3925, 0.1811], ["H", "8f", 0, 0.1068, 0.1303], ["H", "8g", 0.1967, 0.1813, 0.25], ["H", "16h", 0.157, 0.4777, 0.1804], ["H", "16h", 0.195, 0.2956, 0.0779]], "relaxed_in": "r²SCAN", "starting_structure": "a measured one from the Crystallography Open Database"}, "values": {"gap_slope_with_pressure_meV_per_GPa": -329, "gap_slope_with_log_volume_eV": 3.28, "least_direct_gap_slope_with_log_volume_eV": 3.28, "hydrostatic_bulk_modulus_GPa": 10.0}, "ground_state": {"method": "r²SCAN", "program": "dft", "energy_above_hull_meV_per_atom": 67, "band_gap_eV": 5.82, "magnetic_order": "none"}, "notes_on_the_results": {"notes": ["With 2% less and more volume (steps of 0.02 in ln V), and the shape and atoms relaxed, the pressure changes by +0.22 and −0.18 GPa, which is a bulk modulus of 10.0 GPa. Each 1% of volume changes a by 0.83%, b by 0.12% and c by 0.05%.", "The r²SCAN gap changes by −66 meV when squeezed and by +65 meV when stretched, so dE/d ln V is 3.28 eV and dE/dP is −329.1 meV per GPa.", "The gap stays direct, so the least direct gap has nearly the same slope.", "A small strain leads to a lower energy, so the structure may be unstable, and these results are for it with its symmetry kept.", "The remaining notes are on the crystal's structure and ground state.", "Its volume ends 7% larger and its cell's a ends 9% longer than in the measured structure from which it began, which is beyond the usual error."]}, "run_times": {"this_property": ["r²SCAN relaxation in a fixed cell, 8 runs (36 atoms, 144 k-points): from 10 s (2 steps) to 24 s (5 steps) on 16 vCPUs (AMD EPYC), summing to 2.1 min.", "r²SCAN single point with band energies, 3 runs (36 atoms, 32 k-points): from 7 s (bands at 31 k-points) to 8 s (bands at 34 k-points) on 16 vCPUs (AMD EPYC), summing to 22 s.", "Together these used 40 vCPU-minutes."]}}